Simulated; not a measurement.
{"formula": "CaAuO2", "space_group": "C2/m", "property": "Mössbauer parameters", "of": {"nucleus": "197Au"}, "method": {"name": "r²SCAN", "program": "dft", "known_error": "Those of linear gold(I) were 11 to 38% too small, and those of square-planar gold(III) up to 1.9 mm/s off, most of all where the measured one is near zero."}, "notes": ["Spin–orbit coupling is left out, which can move the gradients at and beside Au. In our tests it moved some heavy elements' by next to nothing, and Bi's in Bi₂Se₃ by over half.", "The remaining notes are on the crystal's structure and ground state.", "In our tests on compounds of Rh, Ir, Pd, Pt or Au with oxygen or a halogen, the gap in r²SCAN was typically 30 to 50% narrower than HSE06's, which may itself be too wide."], "structure": {"cell": {"a": 6.838, "b": 9.552, "c": 3.443, "beta": 89.82}, "sites": [["Ca", "4e", 0.25, 0.25, 0], ["Au", "2c", 0, 0, 0.5], ["Au", "2d", 0, 0.5, 0.5], ["O", "4h", 0, 0.213, 0.5], ["O", "4i", 0.2497, 0, 0.8154]], "relaxed_in": "r²SCAN", "starting_structure": "a calculated one from the Alexandria database"}, "values": {"sites": {"Au1": {"isomer_shift_mm_per_s": null, "quadrupole_splitting_mm_per_s": 1.51, "Vzz_1e21_V_per_m2": 13.7, "asymmetry": 0.47, "Vzz_axis": "at 90° to its shortest bond (to O)"}, "Au2": {"isomer_shift_mm_per_s": null, "quadrupole_splitting_mm_per_s": -4.35, "Vzz_1e21_V_per_m2": -40.3, "asymmetry": 0.33, "Vzz_axis": "towards a neighbouring O"}}}, "ground_state": {"method": "r²SCAN", "program": "dft", "energy_above_hull_meV_per_atom": 84, "magnetic_order": "none"}, "notes_on_the_results": {"notes": ["The parameters are for atoms at rest. Velocities are for the γ ray of 77.3 keV. The splitting has the sign of eQVzz, for the ground level's tabulated quadrupole moment Q of +547 mb (Stone, IAEA, INDC(NDS)-0833, 2021). A site's number counts its element's sites in the structure's order.", "At Au1 the isomer shift comes out as +1.13 mm/s.", "At Au2 the isomer shift comes out as +2.37 mm/s.", "By Löwdin's projections in the DFT code, Au1's d orbitals hold 9.07 electrons, and dxy + dx²−y² − (dxz + dyz)/2 − dz² is −0.62, with z along the axis of Vzz; Au2's d orbitals hold 9.48 electrons, and dxy + dx²−y² − (dxz + dyz)/2 − dz² is +0.37, with z along the axis of Vzz. These counts move charge from anions to cations, so they compare only between sites with like neighbours, and to about 0.03 electron. A positive imbalance makes Vzz more positive, but uneven p orbitals, which aren't counted, often outweigh it.", "The isomer shift is against a source in Pt, from the density at the nucleus by a straight line that is fitted to the measured shifts of 12 sites. It misses those by nearly a fifth of their range, so the shift isn't given as a value."]}, "run_times": {"this_property": ["r²SCAN single point with electric field gradients (8 atoms, 336 k-points): 21 s on 4 vCPUs (Intel Xeon).", "r²SCAN single point (8 atoms, 336 k-points): 19 s on 4 vCPUs (AMD EPYC).", "Together these used 2.7 vCPU-minutes."]}}